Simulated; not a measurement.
{"formula": "Cs3Rb3ZnCoO5", "space_group": "Cm", "property": "band gap", "method": {"name": "HSE06, without phonons or spin–orbit coupling", "program": "dft", "known_error": "In our tests on 44 magnetic insulators of 3d metals, HSE06 missed the measured gap, mostly an edge of absorption, by 0.7 eV on average, and was usually too wide."}, "notes": ["The least direct gap is taken within one spin.", "Excitations within a partly filled d shell can absorb light far below this gap.", "Coordinates of k are in the reciprocal axes of the conventional cell.", "The remaining notes are on the crystal's structure and ground state.", "r²SCAN+U can choose the wrong magnetic order, or give one to a crystal that really has none."], "caution": "The crystal's structure or ground state is in some doubt; see the notes after the results.", "values": {"band_gap_eV": 2.51, "gap_type": "between opposite spins", "valence_top_at": "zone-boundary point k = (0, 1, 0.5)", "conduction_bottom_at": "Γ", "least_direct_gap_eV": 2.72, "least_direct_gap_at": "Γ", "sizes_of_the_largest_moments_within_atomic_spheres_μB": {"Co": 2.4, "O": 0.16}}, "structure": {"cell": {"a": 7.341, "b": 12.038, "c": 7.034, "beta": 95.87}, "sites": [["Cs", "2a", 0, 0, 0], ["Cs", "4b", 0.1264, 0.2955, 0.7894], ["Rb", "2a", 0.2673, 0, 0.6018], ["Rb", "4b", 0.1426, 0.2661, 0.3012], ["Zn", "2a", 0.8258, 0, 0.4876], ["Co", "2a", 0.4245, 0, 0.1381], ["O", "2a", 0.5743, 0, 0.3833], ["O", "4b", 0.341, 0.134, 0.0413], ["O", "4b", 0.4451, 0.3647, 0.5509]], "relaxed_in": "r²SCAN+U (U = 2.3 eV on Co)", "starting_structure": "a calculated one from the Open Quantum Materials Database"}, "ground_state": {"method": "r²SCAN+U", "program": "dft", "energy_above_hull_meV_per_atom": 7, "band_gap_eV": 1.83, "magnetic_order": "ferromagnetic", "kind_of_order_is_decided_in_this_method": false}, "notes_on_the_results": {"notes": ["The valence top is in the minority spin, and the conduction bottom in the other.", "The remaining notes are on the crystal's structure and ground state.", "The magnetic order is undecided, since the lowest states are too close to rank with confidence. The spins lie 7.0 Å or more apart and hardly couple, so they would be paramagnetic at all but the lowest temperatures.", "The gap depends on the order: in r²SCAN+U and on the same k-points, another state, with opposed spins and no net moment, has a gap that is 0.11 eV wider."]}, "run_times": {"this_property": ["HSE06 single point with band energies (13 atoms, 3×3×3 k-mesh, bands at 5 k-points, spin-polarised): 67 s on 16 vCPUs (Intel Xeon)."]}}